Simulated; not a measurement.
{"formula": "BaRh2Ga2", "space_group": "I4/mmm", "property": "plasma frequency and Fermi velocity", "method": {"name": "r²SCAN", "program": "The DFT code and BoltzTraP2 26.3.1", "known_error": "In our tests on 28 metals, its plasma frequencies missed the measured ones by 13% in the median and were mostly too high, most of all in the magnets Fe and FeSn, at 1.7 and 2.6 times the measured."}, "notes": ["BoltzTraP2 interpolated the bands from 444 irreducible k-points. The sums over the Fermi surface are at 300 K, without spin–orbit coupling. The plasma frequency is Drude's, unscreened. All electrons are taken to have one mean free path λ, which isn't calculated. Correlations that make electrons heavier are left out."], "values": {"plasma_frequency_eV": 2.71, "rms_fermi_velocity_1e5_m_per_s": 4.42, "resistivity_times_mean_free_path_1e-16_ohm_m2": 32.6, "lowest_plasma_frequency_eV": 2.71, "highest_plasma_frequency_eV": 2.72, "resistivity_times_mean_free_path_along_best_axis_1e-16_ohm_m2": 28.3, "resistivity_times_mean_free_path_along_worst_axis_1e-16_ohm_m2": 35.2}, "structure": {"cell": {"a": 4.424, "c": 10.597}, "sites": [["Ba", "2a", 0, 0, 0], ["Rh", "4d", 0, 0.5, 0.25], ["Ga", "4e", 0, 0, 0.3535]], "relaxed_in": "r²SCAN", "starting_structure": "a calculated one from the Open Quantum Materials Database"}, "ground_state": {"method": "r²SCAN", "program": "dft", "energy_above_hull_meV_per_atom": 37, "magnetic_order": "none"}, "notes_on_the_results": {"notes": ["The plasma frequency is 2.71 eV in the ab plane and 2.72 along c, with a root mean square of 2.71. On their own k-mesh, these sums have 0.30 states per eV and atom at the Fermi level.", "The resistivity times λ is 35.2 × 10⁻¹⁶ Ω m² in the ab plane and 28.3 along c, with a harmonic mean of 32.6.", "The remaining notes are on the crystal's structure and ground state.", "The crystal lies 37 meV per atom above another structure of this formula, one built by analogy with a form of SrRh₂Ga₂, in space group Fddd."]}, "run_times": {"this_property": ["r²SCAN single point with band energies, 4 runs (5 atoms, 512 k-points): from 20 s (bands at 89 k-points) to 36 s (bands at 320 k-points) on 4 vCPUs (Intel Xeon), summing to 1.9 min.", "r²SCAN single point with band energies (5 atoms, 512 k-points, bands at 444 k-points): 8 s on 16 vCPUs (Intel Xeon).", "BoltzTraP2, band interpolation and Boltzmann transport, 3 runs (5 atoms, 4 bands): from 5 s (180 irreducible k-points) to 6 s (89 irreducible k-points) on 4 vCPUs (AMD EPYC), summing to 16 s.", "Together these used 11 vCPU-minutes."]}}